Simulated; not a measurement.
{"formula": "In2AlSb3", "space_group": "I-4m2", "property": "point defect", "of": {"defect": "Si on Al's site"}, "method": {"name": "HSE06 supercell at one k-point, with the atoms held where r²SCAN+rVV10 left them after a search in PBEsol, and corrected for its size", "program": "VASP 6.6.1, with our DFT code for the band gap and the permittivities, and pydefect 0.10.1 for the correction", "known_error": "Twenty donors' levels were 0.13 eV from measured ones on average, but the eight deeper than 0.1 eV were 0.3 off and the worst 1.2."}, "notes": ["Charges from +1 to −3 were calculated, in a supercell of 54 atoms whose images lie 13.6 Å apart. There, at one mean-value k-point, away from Γ, VASP relaxed 17 defect structures with PBEsol, and then, with r²SCAN+rVV10, the best at each charge that the defect held. A relaxation stops, often at its first step in the second functional, once it is predicted to gain under 4 meV more in the first or 8 meV in the second, and that gain is counted. One that runs out of steps may have up to 50 meV left. The size correction (after Kumagai and Oba) uses a static permittivity of 14.4 to 14.7 by axis.", "Only the nearest neighbours are listed, so longer bonds may be left out.", "The remaining notes are on the crystal's structure and ground state.", "Without spin–orbit coupling, a narrow gap in r²SCAN+rVV10 of a compound of Sb, Te, Hg or Tl can be too wide as well as too narrow.", "With spin–orbit coupling a gap in r²SCAN+rVV10 is usually too narrow, so it needn't be nearer the real one than the gap without."], "caution": "Some of these results are doubtful; see the notes after them.", "structure": {"cell": {"a": 4.519, "c": 19.214}, "sites": [["In", "4e", 0, 0, 0.3365], ["Al", "2a", 0, 0, 0], ["Sb", "2c", 0, 0.5, 0.25], ["Sb", "4f", 0, 0.5, 0.5762]], "relaxed_in": "r²SCAN+rVV10", "starting_structure": "a calculated one, made by putting other elements into a structure from the Materials Project or the Crystallography Open Database and relaxing it with the learned potential PET-OMat"}, "values": {"host_band_gap_eV": 0.94, "stable_charges": [1, 0], "further_charges_may_be_stable": true, "transition_levels": [{"charges": "+1/0", "above_valence_band_eV": null, "below_conduction_band_eV": null}]}, "ground_state": {"method": "r²SCAN+rVV10", "program": "our DFT code", "energy_above_hull_meV_per_atom": 8, "magnetic_order": "none"}, "notes_on_the_results": {"notes": ["VASP then ran HSE06 on three of the defect's structures and on the perfect cell, with the atoms held. Those are the states that were stable in r²SCAN or might become so, and the hybrid hasn't tested any other charge. The valence-band top is the perfect cell's highest level, moved by r²SCAN's step from its k-point to the true top, and the gap of 0.9 eV is HSE06's by our DFT code. These values leave out spin–orbit coupling, which narrows the ground state's gap by 0.21 eV.", "As the Fermi level rises through the gap, the defect's charge goes from +1 to 0. (+1/0) isn't settled: at a charge of 0, the search for a trapped electron found only one that has at most a quarter of its orbital on any one atom, and whose depth this method can't give. It isn't known whether the defect can turn negative.", "Counting from the valence-band top, the study from r²SCAN+rVV10's energies, in the same gap, has (+1/0) at 0.92 eV.", "At a charge of +1, it has 4 Sb at 2.65 Å, where Al had 4 Sb at 2.69 Å.", "These further numbers aren't settled. By HSE06's own states, at +1, 0 and −1, (+1/0) lies 0.15 eV inside the conduction band."]}, "run_times": {"this_property": ["Our DFT code, r²SCAN single point, 2 runs (6 atoms): 7 s (75 k-points) and 12 s (243 k-points) on 4 vCPUs (AMD EPYC).", "Our DFT code, r²SCAN single point with band energies, 3 runs (6 atoms, 147 k-points): from 7 s (bands at 4 k-points) to 18 s (bands at 65 k-points) on 4 vCPUs (AMD EPYC), summing to 33 s.", "Our DFT code, HSE06 single point (6 atoms, 72 k-points): 26 s on 16 vCPUs (AMD EPYC).", "Our DFT code, r²SCAN DFPT Γ-point phonons, permittivity and Born charges with their ground state (6 atoms, 243 k-points, further k-points of its own for the field's response): 49 s on 16 vCPUs (AMD EPYC).", "pydefect, finite-size charge corrections, 26 runs: 2 to 3 s each on 4 vCPUs, summing to 62 s.", "Its runs, timed or not, include those on the perfect crystal, and the semilocal search for the defect's structures."]}}